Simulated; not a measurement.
{"film": "amorphous In–Ga–Zn oxide (In:Ga:Zn = 2:1:2)", "defect": "one added H", "method": "Plane-wave PAW DFT in VASP 6.6.1, with the potentials In_d, Ga_d_GW, Zn, O and H, at 450 eV, in a periodic amorphous cell of about 72 metal atoms, made self-consistent at the one k-point (¼, ¼, ¼). Each run begins with a rough one in PBEsol, which in a charged cell gives a BRMIX warning, as it starts from neutral atoms. Every run is a single point at a structure that r²SCAN relaxed in our DFT code, in a cell that a learned potential had quenched. A defect's structure is a minimum from a search about one site. It needn't be the lowest there, nor its charge the stable one. The cell has one defect for about 100 O, and a uniform background cancels any charge. Its O are matched to the perfect film's by the least movement, which also names any vacant site, and a distance from the defect is from the nearest of that site and its H. The O K edge is the absorption of X-rays by one O's 1s electron, in the dipole approximation, as the mean of three polarisations. The cell is made self-consistent, without spin, with a whole 1s electron or half of one taken from that O and from the cell, in the meta-GGA r²SCAN or LAK. With that density held, the empty levels are found at four special k-points. A line's energy is its level, plus the cost in total energy of the whole hole in the same functional, plus one constant for each method, which puts crystalline ZnO's highest peak at 537.6 eV, the median of seven published spectra, which span 1.1 eV. Lines are Gaussians, 1 eV wide at half height, and there are no vibrations or excitations of a second electron. Everything is for 528 to 548 eV. The edge is where the cross-section first reaches 0.25 Mb, the mean energy is weighted by it, and a peak is a maximum that stands out by 3% of the highest. An initial-state shift is the depth of r²SCAN's 1s level with no hole, less the mean in the perfect cell. For that, the levels of the half of the atoms that lie furthest from the defect are aligned with the perfect cell's. The O is the hydroxyl's, or at a vacancy the one within 4 Å whose level the vacancy changes most, up or down. It's compared with the O at the same site of the perfect film. A film's spectrum would be the mean over all its O. The initial-state shifts aren't corrected for the charged defect's periodic images or background. In, Ga and Zn count as bonded to O within 2.65, 2.35 and 2.5 Å, and to H within 2.45, 2.2 and 2.25, and H to O within 1.3.", "film's_making": "The film is modelled by 7 cubic, periodic and stoichiometric cells of 161 atoms, with no surface and no hydrogen of their own. A learned potential cooled each from a melt, at 10 K/ps from 1,900 to 700 K, at no pressure. 1 more of this film's cells was dropped for beginning to crystallise. r²SCAN relaxed the cells to zero pressure, though a cube keeps a shear stress of about 1 GPa, and aged them: it put a vacancy (neutral, and +2) or a proton at each O, or a hydride beside each metal atom, relaxed, undid that and relaxed again, and kept any form that was over 0.04 eV lower with no O–O or metal–metal bond. A wider search can still find lower ones. A sputtered or ALD film isn't made so, and its structure may differ.", "known_errors": "At three sites in r²SCAN with a whole hole, a 3×3×3 mesh in place of the four k-points changed the cross-section by 1% on average, and moved the edge and peaks by at most 0.1 eV, though a faint peak can come or go. No larger cell was tried, and no second code has repeated a spectrum.", "lab_check": "Six measured peaks of crystalline β-Ga₂O₃, In₂O₃ and Mg(OH)₂ were compared with our nearest ones. On the scale that we had fixed beforehand, from the highest peaks of ZnO and MgO, r²SCAN's with a whole hole were 1.0 eV off on average, or 30% of the peaks' spacing, which misses our bar of 15%. That matched different peaks of MgO, so after seeing the spectra we set the scale here on ZnO alone. On it the miss is 0.5 eV (15%) with a whole hole in either functional, which is no fresh test. Half a hole does as well on the oxides, but gives no separate first peak in the hydroxide. The heights weren't checked, and we found no measured spectrum of a film like these or of a defect.", "series": "O K edges: added H atoms in amorphous In–Ga–Zn oxide (In:Ga:Zn = 2:1:2)", "cell": {"name": "cell 1, site 73", "atoms_with_no_defect": "In28 Ga14 Zn28 O91", "side_Å": 12.74, "film's_density_g/cm³": 6.03}, "charge": "+1", "hydrogen_is": "a hydroxyl", "atoms_within_4_Å_of_the_defect_or_described_below,_by_their_numbers_in_this_cell,_xyz_in_Å": "H 161: 0.00 0.00 0.00; O 103: -0.38 0.32 0.86; O 121: 1.08 -0.82 -1.02; Ga 37: 1.24 0.66 1.82; Ga 30: 0.02 -2.36 -0.96; Zn 62: -1.50 -1.05 1.97; O 143: -1.38 -2.51 0.24; O 79: -1.34 -1.52 -2.13; O 85: 2.31 1.73 0.86; O 152: -0.25 1.55 -2.75; O 118: 1.92 -0.86 2.48; Ga 32: -2.75 -1.61 -0.69; In 17: 1.19 -0.11 -3.04; In 14: -1.31 2.42 2.01; O 132: 0.45 1.86 2.95; O 73: 1.33 -3.25 0.23; Zn 58: 3.09 1.47 -0.92; Zn 63: 1.22 -2.69 2.09; In 13: -2.37 1.04 -2.57; O 110: -3.33 -1.11 1.12; In 2: 2.85 -2.17 -0.88; In 18: -0.23 3.34 -1.58; O 150: -0.29 3.66 0.54; O 76: -2.12 0.57 3.05; O 84: -0.63 -2.66 2.76; O 151: -3.63 -0.14 -1.45", "about_this_form": ["The film doesn't go back once this defect is undone, so its changes include a lasting rearrangement."], "O": "atom 103", "is": "a hydroxyl's O", "neighbours_(and_how_many_O_each_metal_has)": "Ga at 1.91 Å (4 O), Zn at 2.08 Å (5 O), In at 2.57 Å (6 O); H at 0.997 Å", "from_the_defect_Å": 1.0, "in_the_perfect_film": "Ga at 1.86 Å (4 O), Ga at 1.92 Å (5 O), Zn at 1.97 Å (4 O)", "moved_from_there_Å": 0.39, "initial-state_shift_in_r²SCAN_eV": 0.96, "of_which_the_change_from_the_perfect_film_eV": 0.85, "absorption_in_the_perfect_film": {"cross-section_in_Mb_at_every_0.5_eV_from_528_eV": {"r²SCAN, whole hole": "0.00 0.00 0.00 0.00 0.00 0.00 0.01 0.04 0.11 0.22 0.36 0.54 0.77 0.95 1.16 1.29 1.20 1.07 0.97 0.93 0.85 0.75 0.68 0.58 0.51 0.45 0.40 0.35 0.33 0.34 0.34 0.30 0.30 0.33 0.33 0.32 0.33 0.35 0.41 0.46 0.44", "r²SCAN, half a hole": "0.00 0.00 0.00 0.00 0.00 0.01 0.04 0.08 0.15 0.23 0.31 0.43 0.59 0.77 1.00 1.17 1.25 1.28 1.23 1.13 1.12 1.10 0.97 0.84 0.73 0.64 0.55 0.46 0.45 0.44 0.39 0.37 0.40 0.39 0.36 0.36 0.37 0.44 0.50 0.50 0.48", "LAK, whole hole": "0.00 0.00 0.00 0.00 0.00 0.00 0.02 0.05 0.12 0.24 0.37 0.55 0.77 0.92 1.13 1.26 1.14 1.00 0.94 0.91 0.81 0.71 0.64 0.56 0.50 0.44 0.39 0.35 0.32 0.32 0.33 0.31 0.31 0.34 0.33 0.32 0.33 0.35 0.40 0.43 0.42"}, "peaks_in_eV_(and_Mb)": {"r²SCAN, whole hole": "535.5 (1.29)", "r²SCAN, half a hole": "536.4 (1.28)", "LAK, whole hole": "535.4 (1.26)"}, "edge_eV": {"r²SCAN, whole hole": 532.6, "r²SCAN, half a hole": 532.66, "LAK, whole hole": 532.55}, "mean_energy_eV": {"r²SCAN, whole hole": 538.67, "r²SCAN, half a hole": 539.03, "LAK, whole hole": 538.66}}, "absorption_with_the_defect": {"cross-section_in_Mb_at_every_0.5_eV_from_528_eV": {"r²SCAN, whole hole": "0.00 0.00 0.00 0.00 0.00 0.00 0.00 0.00 0.00 0.02 0.06 0.14 0.29 0.50 0.72 0.89 0.97 1.08 1.13 1.12 1.19 1.31 1.32 1.12 0.90 0.71 0.55 0.44 0.42 0.42 0.43 0.47 0.48 0.48 0.46 0.41 0.39 0.38 0.36 0.34 0.35", "r²SCAN, half a hole": "0.00 0.00 0.00 0.00 0.00 0.00 0.00 0.00 0.02 0.04 0.09 0.16 0.25 0.37 0.54 0.71 0.80 0.86 0.91 1.00 1.10 1.00 1.05 1.28 1.41 1.26 0.96 0.77 0.69 0.59 0.55 0.58 0.63 0.67 0.62 0.56 0.54 0.50 0.45 0.43 0.44", "LAK, whole hole": "0.00 0.00 0.00 0.00 0.00 0.00 0.00 0.00 0.00 0.01 0.05 0.13 0.28 0.47 0.70 0.90 0.98 1.06 1.12 1.13 1.18 1.30 1.28 1.05 0.83 0.68 0.55 0.45 0.41 0.42 0.43 0.46 0.49 0.47 0.45 0.41 0.39 0.39 0.36 0.34 0.34"}, "peaks_in_eV_(and_Mb)": {"r²SCAN, whole hole": "538.8 (1.34), 543.9 (0.49)", "r²SCAN, half a hole": "537.9 (1.10), 540.0 (1.41), 544.5 (0.67)", "LAK, whole hole": "538.7 (1.32), 544.0 (0.49)"}, "edge_eV": {"r²SCAN, whole hole": 533.88, "r²SCAN, half a hole": 534.0, "LAK, whole hole": 533.92}, "mean_energy_eV": {"r²SCAN, whole hole": 539.63, "r²SCAN, half a hole": 540.34, "LAK, whole hole": 539.65}}, "change_from_the_perfect_film_eV": {"edge": {"r²SCAN, whole hole": 1.27, "r²SCAN, half a hole": 1.35, "LAK, whole hole": 1.37}, "mean energy": {"r²SCAN, whole hole": 0.96, "r²SCAN, half a hole": 1.31, "LAK, whole hole": 0.99}}, "run_times": ["r²SCAN ground state, with core levels and field gradients, in VASP, 2 runs (161 to 162 atoms): 555 to 586 s each on 16 vCPUs (AMD EPYC, Intel Xeon).", "r²SCAN single point with a core hole, and its absorption at that density, in VASP, 2 runs (161 to 162 atoms): 2,744 to 3,180 s each on 16 vCPUs (Intel Xeon).", "r²SCAN single point with half a core hole, and its absorption at that density, in VASP, 2 runs (161 to 162 atoms): 2,067 to 3,392 s each on 16 vCPUs (AMD EPYC, Intel Xeon).", "LAK single point with a core hole, and its absorption at that density, in VASP, 2 runs (161 to 162 atoms): 1,954 to 2,947 s each on 16 vCPUs (Intel Xeon).", "LAK ground state, with core levels and field gradients, in VASP, 2 runs (161 to 162 atoms): 683 to 770 s each on 16 vCPUs (AMD EPYC)."]}